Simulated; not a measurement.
{"formula": "ScCuSi", "space_group": "P2_1/m", "property": "relaxed structure and formation energy", "method": {"name": "r²SCAN", "program": "dft", "known_error": "On alloys and other crystals with few anions or none in our tests, it missed measured formation enthalpies by 0.05 eV per atom and volumes by 1.5% on average. Its competing phases and elements may have used any of our builds. Put on one zero, their energies agreed within 0.13 meV per atom in nine of ten, but about one magnetic run in fifty ended in another state."}, "notes": ["A learned potential took the relaxation's first steps, and DFT finished it. No distortion of lower symmetry was looked for, except any that an order of spins or orbitals brings, so the crystal may be unstable against one.", "The hull is built from a list of measured and predicted phases of these elements, in the same method. Most of those were relaxed by a learned potential and then loosely by DFT, which in a few left the potential's cell as it was.", "In our tests the cohesive energies of 22 transition metals missed by 0.4 eV per atom on average, and a compound carries its elements' errors in proportion.", "The states at the Fermi level are averaged over about 0.1 eV.", "A label such as Sc1 counts that element's sites, in the structure's order.", "The formation energy is relative to hcp Sc (ferromagnetic in r²SCAN, unlike the real metal; the moments lower that metal by about 40 meV per Sc atom), fcc Cu and diamond Si."], "structure": {"cell": {"a": 6.44, "b": 3.952, "c": 10.931, "beta": 90.05}, "sites": [["Sc", "2e", 0.0022, 0.25, 0.198], ["Sc", "2e", 0.5067, 0.25, 0.1286], ["Sc", "2e", 0.663, 0.25, 0.423], ["Cu", "2e", 0.0077, 0.25, 0.5896], ["Cu", "2e", 0.1577, 0.25, 0.9578], ["Cu", "2e", 0.6569, 0.25, 0.7058], ["Si", "2e", 0.2332, 0.25, 0.4068], ["Si", "2e", 0.2792, 0.25, 0.7479], ["Si", "2e", 0.7741, 0.25, 0.9258]], "relaxed_in": "r²SCAN", "before_relaxation": {"source": "a calculated one from the Alexandria database", "space_group": "P2_1/m", "cell": {"a": 6.47, "b": 3.966, "c": 11.008, "beta": 90.1}, "sites": [["Sc", "2e", 0.0047, 0.25, 0.1992], ["Sc", "2e", 0.509, 0.25, 0.1279], ["Sc", "2e", 0.6616, 0.25, 0.4222], ["Cu", "2e", 0.0078, 0.25, 0.5902], ["Cu", "2e", 0.1571, 0.25, 0.9581], ["Cu", "2e", 0.6545, 0.25, 0.7054], ["Si", "2e", 0.2343, 0.25, 0.408], ["Si", "2e", 0.278, 0.25, 0.7484], ["Si", "2e", 0.772, 0.25, 0.9245]]}}, "values": {"formation_energy_eV_per_atom": -0.702, "energy_above_hull_meV_per_atom": 0, "cohesive_energy_eV_per_atom": 4.9, "band_gap_eV": 0.0, "states_at_fermi_level_per_eV_per_atom": 0.13, "unenhanced_sommerfeld_coefficient_mJ_per_K2_per_mol_of_atoms": 0.3, "density_g_per_cm3": 4.89, "volume_Å3_per_atom": 15.46, "magnetic_order": "none", "dimensions_of_bonding": 3, "is_polar": false, "nearest_neighbours_Å": {"Cu–Si": 2.39, "Sc–Si": 2.72}, "neighbours": {"Sc1": "5 Si (1 at 2.72, 2 at 2.75 and 2 at 2.80 Å), 7 Cu at 2.80 to 3.13 Å and 3 Sc (1 at 3.28, 1 at 3.29 and 1 at 3.34 Å) [1 more Si at 3.32 Å]", "Sc2": "5 Si (2 at 2.74, 2 at 2.76 and 1 at 2.81 Å), 5 Cu (2 at 2.88, 1 at 2.92 and 2 at 3.08 Å) and 5 Sc at 3.28 to 3.44 Å", "Sc3": "5 Si (2 at 2.74, 1 at 2.77 and 2 at 2.80 Å), 6 Cu at 2.87 to 3.18 Å and 4 Sc (1 at 3.29, 2 at 3.34 and 1 at 3.37 Å)", "Cu1": "4 Si (1 at 2.46, 1 at 2.47 and 2 at 2.51 Å), 3 Cu (1 at 2.59 and 2 at 2.78 Å) and 5 Sc (1 at 2.87, 2 at 2.90 and 2 at 3.05 Å) [distorted cuboctahedron]", "Cu2": "4 Si (2 at 2.39, 1 at 2.43 and 1 at 2.49 Å), 6 Sc at 2.80 to 3.08 Å and 2 Cu at 2.98 Å", "Cu3": "4 Si (2 at 2.43, 1 at 2.48 and 1 at 2.52 Å), 1 Cu at 2.59 Å and 7 Sc at 2.88 to 3.18 Å", "Si1": "5 Cu (2 at 2.43, 1 at 2.47 and 2 at 2.51 Å) and 4 Sc (1 at 2.72, 1 at 2.77 and 2 at 2.80 Å)", "Si2": "3 Cu (1 at 2.43, 1 at 2.46 and 1 at 2.48 Å) and 6 Sc (2 at 2.74, 2 at 2.75 and 2 at 2.76 Å)", "Si3": "4 Cu (2 at 2.39, 1 at 2.49 and 1 at 2.52 Å) and 5 Sc (2 at 2.74, 2 at 2.80 and 1 at 2.81 Å)"}, "shortest_distances_of_other_pairs_Å": {"Si–Si": 3.73}, "lowest_mixture_of_other_formulas": [{"formula": "Sc3Cu4Si4", "space_group": "Immm", "share_of_atoms": 0.367, "formation_energy_eV_per_atom": -0.652, "structure_is_from": "the Materials Project"}, {"formula": "Sc2CuSi2", "space_group": "C2/m", "share_of_atoms": 0.333, "formation_energy_eV_per_atom": -0.744, "structure_is_from": "Alexandria"}, {"formula": "Sc3Cu4Si2", "space_group": "P-62m", "share_of_atoms": 0.3, "formation_energy_eV_per_atom": -0.542, "structure_is_from": "Alexandria"}], "energy_above_that_mixture_meV_per_atom": -52}, "measured": ["Measured on CuScSi (TiNiSi type, Pnma): density 4.81 g/cm³ (X-ray density, X-ray diffraction)."], "notes_on_the_results": {"notes": ["Another structure of this formula, one from the Materials Project in space group P-62m, lies 6 meV per atom above the crystal.", "No lower state came from starting with parallel spins.", "It has no gap, as the valence and conduction bands overlap, by at least 0.35 eV."]}, "run_times": {"relaxation_and_ground_state": ["The learned potential PET-MAD, first guess at the structure, which DFT may not use (18 atoms): 15 s on 4 vCPUs (AMD EPYC).", "r²SCAN single point (18 atoms, 36 k-points, spin-polarised): 28 s on 4 vCPUs (Intel Xeon).", "r²SCAN single point, 4 runs (18 atoms): from 6 s (120 k-points, light settings) to 24 s (324 k-points) on 16 vCPUs (Intel Xeon), summing to 61 s.", "r²SCAN relaxation (18 atoms, 144 k-points, 5 steps): 32 s on 16 vCPUs (Intel Xeon).", "r²SCAN single point with band energies, 3 runs (18 atoms, 160 k-points): from 13 s (bands at 232 k-points) to 16 s (bands at 20 k-points) on 16 vCPUs, summing to 44 s.", "Together these used 39 vCPU-minutes."]}}